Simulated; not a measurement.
{"material": "amorphous Pr₂Zr₂O₇ on GaN", "family": "amorphous insulators on GaN and silicon carbide", "design": {"channel": "GaN", "host": "Zr", "guest": "Pr", "share": 0.5, "nitrogen": 0}, "what": "one cell of amorphous Pr₂Zr₂O₇", "formula": "Pr18Zr18O63", "method": "Quenched from the melt with the learned potential PET-MAD, which also gave the vibrations, and relaxed with its cell in r²SCAN (our DFT code). The gap with vibrations is from one snapshot, so its difference from the gap at rest is noisy. A gap is at Γ. It passes over one filled level for every 20 anions, and up to as many empty ones that are spread over fewer than ten atoms. The optical permittivity is from r²SCAN in VASP.", "check_against_measurements": {"summary": "Barriers for holes were compared with 18 photoemission values from three groups, mostly of simple oxides on GaN. A change of insulator within one group's values was 0.63 eV off, against 1.03 eV for predicting no change, but among the metal oxides alone it was hardly better than predicting no change. Barriers for electrons failed the same check (1.6 eV off, no better than no change), and oxynitrides, the interface's own dipole and the other properties are unchecked.", "properties": {"barrier for holes": {"bar": "missed, with an error in a change of 0.63 eV, where 0.5 was allowed and predicting no change gives 1.03", "least_change_taken_as_resolved": "0.65 eV"}}, "failed": {"barrier for electrons": "an error in a change of 1.63 eV, against a bar of 0.50 and 1.60 for predicting no change"}}, "known_limit": "Against 12 measured cases on GaN and SiC, ten of this method's conduction edges were within about 0.8 eV, as often high as low. MgO's was about 3 eV too low, and that of an oxide of Al and Ti 1.5 eV too high. So a change in the barrier for electrons between insulators was no better than predicting none. Where our DFT code holds a lanthanide's 4f shell in the core, it uses pslibrary's PAW files with an added f projector. That projector was set by agreement with VASP, so a repeat in VASP isn't wholly independent.", "caveats": ["The learned potential treated Pr as La. DFT has Pr with its 4f shell in the core, so the edges leave out any 4f levels.", "By our own rule, a cell is partly crystallised if its cations' strongest Bragg peak is over half a perfect crystal's. Glassy ones have 0.15 to 0.4 of it, and some lie between.", "The hybrid's gaps of these glasses can miss those of real films by about 2 eV either way. Silica's is 9.9 eV against a measured 8.9 (Afanas'ev and Stesmans, 2000), and MgO's barriers on GaN are 2.3 eV for holes and 0.1 for electrons, against a measured 1.2 and 2.8 (Supardan and colleagues, 2019)."], "quench_ps": 14.4, "partly_crystallised": true, "density_g_cm3": 5.927, "optical_permittivity_zz": 4.213, "gap_ev": {"r2scan": 4.269, "hse06": 5.304, "dielectric_dependent_pbe0": 5.944, "dielectric_dependent_pbe0_with_vibrations": 5.561}, "cations": {"Pr": {"anions_around": 7.0, "median_bond_angstrom": 2.473}, "Zr": {"anions_around": 6.167, "median_bond_angstrom": 2.11}}, "largest_force_left_ev_angstrom": 0.028, "structure_from_learned_potential": {"lattice_angstrom": [[11.377, 0.0, 0.0], [0.0, 11.377, 0.0], [0.0, 0.0, 11.377]], "sites_fractional": [["Pr", 0.5681, 0.7383, 0.8025], ["Pr", 0.8229, 0.8949, 0.3144], ["Pr", 0.1222, 0.4576, 0.219], ["Zr", 0.3031, 0.9226, 0.9019], ["Zr", 0.2205, 0.2122, 0.9441], ["O", 0.954, 0.4716, 0.3789], ["O", 0.4746, 0.3603, 0.4595], ["Pr", 0.5823, 0.0856, 0.7775], ["O", 0.2223, 0.6081, 0.3674], ["O", 0.279, 0.0497, 0.039], ["O", 0.9296, 0.2885, 0.7848], ["O", 0.3593, 0.4584, 0.2532], ["O", 0.7685, 0.4308, 0.656], ["Pr", 0.5747, 0.119, 0.4485], ["O", 0.5431, 0.1513, 0.9583], ["O", 0.9636, 0.5839, 0.1527], ["O", 0.4695, 0.6123, 0.3867], ["O", 0.5364, 0.5022, 0.8718], ["Zr", 0.8259, 0.2564, 0.64], ["O", 0.0277, 0.2687, 0.3038], ["Zr", 0.8153, 0.9257, 0.6105], ["O", 0.0252, 0.4346, 0.6173], ["Pr", 0.8786, 0.5836, 0.5888], ["O", 0.2193, 0.3561, 0.4169], ["Zr", 0.3386, 0.4839, 0.4401], ["O", 0.2292, 0.6147, 0.1217], ["Zr", 0.2635, 0.6485, 0.6827], ["Zr", 0.0533, 0.7408, 0.821], ["O", 0.5225, 0.874, 0.523], ["O", 0.2591, 0.0892, 0.809], ["O", 0.4836, 0.6277, 0.1252], ["O", 0.089, 0.6868, 0.6329], ["O", 0.7177, 0.5581, 0.4225], ["O", 0.8816, 0.2629, 0.4754], ["O", 0.1638, 0.5806, 0.833], ["Zr", 0.0565, 0.3223, 0.4805], ["Zr", 0.3679, 0.9172, 0.6126], ["O", 0.956, 0.9357, 0.1652], ["O", 0.7014, 0.9007, 0.7589], ["O", 0.1173, 0.2042, 0.5907], ["Zr", 0.5951, 0.7194, 0.475], ["O", 0.5782, 0.6376, 0.6247], ["O", 0.1916, 0.3297, 0.8125], ["O", 0.9815, 0.412, 0.9694], ["Pr", 0.3621, 0.2578, 0.2072], ["Pr", 0.0706, 0.7631, 0.1315], ["Zr", 0.8855, 0.2447, 0.9544], ["O", 0.6874, 0.2482, 0.3189], ["Pr", 0.3417, 0.5466, 0.9635], ["O", 0.4327, 0.8702, 0.0333], ["O", 0.6948, 0.9302, 0.1323], ["Pr", 0.5827, 0.461, 0.2769], ["O", 0.7639, 0.7716, 0.5182], ["O", 0.714, 0.7163, 0.2436], ["O", 0.4452, 0.9188, 0.7824], ["O", 0.3739, 0.6858, 0.8162], ["O", 0.9575, 0.7371, 0.337], ["Zr", 0.3617, 0.9622, 0.1929], ["Zr", 0.8499, 0.5981, 0.2969], ["Zr", 0.3522, 0.6741, 0.2475], ["O", 0.2532, 0.08, 0.2678], ["O", 0.7822, 0.1012, 0.9342], ["O", 0.8665, 0.0845, 0.6753], ["O", 0.2445, 0.8272, 0.2476], ["O", 0.4732, 0.8227, 0.2623], ["Pr", 0.0712, 0.11, 0.1771], ["Zr", 0.8487, 0.312, 0.2949], ["Pr", 0.8304, 0.5507, 0.988], ["O", 0.4901, 0.0809, 0.2422], ["O", 0.7796, 0.4538, 0.2026], ["O", 0.7309, 0.3456, 0.9523], ["O", 0.4819, 0.2841, 0.7714], ["O", 0.7375, 0.0078, 0.4674], ["O", 0.1637, 0.8231, 0.9558], ["O", 0.6568, 0.2171, 0.6226], ["O", 0.6835, 0.7345, 0.9747], ["O", 0.9297, 0.5847, 0.794], ["O", 0.2223, 0.9723, 0.5362], ["Pr", 0.1319, 0.8025, 0.4535], ["Pr", 0.8216, 0.9029, 0.9437], ["Pr", 0.5699, 0.4269, 0.6494], ["Zr", 0.587, 0.7839, 0.1232], ["O", 0.3266, 0.4897, 0.6223], ["O", 0.3606, 0.3331, 0.9888], ["O", 0.867, 0.2152, 0.1433], ["O", 0.1814, 0.2822, 0.1162], ["O", 0.2156, 0.8537, 0.745], ["O", 0.5481, 0.3248, 0.1274], ["Pr", 0.6603, 0.1373, 0.1212], ["Pr", 0.0785, 0.0245, 0.6807], ["O", 0.9449, 0.8663, 0.7587], ["Pr", 0.3111, 0.2494, 0.6518], ["O", 0.9702, 0.92, 0.5178], ["Zr", 0.5416, 0.3349, 0.9433], ["Zr", 0.0445, 0.4352, 0.8006], ["O", 0.4364, 0.0906, 0.6034], ["O", 0.9448, 0.737, 0.9668], ["O", 0.3216, 0.7488, 0.5522], ["O", 0.0502, 0.1538, 0.9647]]}, "structure_after_r2scan": {"lattice_angstrom": [[11.372, 0.017, -0.188], [0.017, 11.236, -0.089], [-0.188, -0.089, 11.375]], "sites_fractional": [["Pr", 0.5629, 0.7334, 0.8044], ["Pr", 0.8305, 0.9008, 0.319], ["Pr", 0.1232, 0.4598, 0.2199], ["Zr", 0.3032, 0.9127, 0.8982], ["Zr", 0.2167, 0.2085, 0.9376], ["O", 0.9528, 0.4762, 0.3815], ["O", 0.4845, 0.367, 0.463], ["Pr", 0.5819, 0.0867, 0.7729], ["O", 0.2224, 0.606, 0.3678], ["O", 0.2826, 0.0516, 0.0372], ["O", 0.9257, 0.2861, 0.786], ["O", 0.354, 0.4495, 0.2616], ["O", 0.771, 0.4282, 0.6539], ["Pr", 0.5768, 0.125, 0.4435], ["O", 0.5396, 0.1527, 0.9545], ["O", 0.9612, 0.5843, 0.1545], ["O", 0.4712, 0.6146, 0.3885], ["O", 0.5338, 0.5092, 0.8684], ["Zr", 0.8301, 0.2557, 0.6331], ["O", 0.0322, 0.2762, 0.3004], ["Zr", 0.8158, 0.9241, 0.614], ["O", 0.0166, 0.4232, 0.6206], ["Pr", 0.8794, 0.5811, 0.5874], ["O", 0.2271, 0.354, 0.4486], ["Zr", 0.343, 0.4882, 0.4485], ["O", 0.2284, 0.6152, 0.1236], ["Zr", 0.2592, 0.6514, 0.6915], ["Zr", 0.0497, 0.7404, 0.8273], ["O", 0.5267, 0.8742, 0.51], ["O", 0.2557, 0.0812, 0.8066], ["O", 0.4824, 0.6235, 0.131], ["O", 0.0867, 0.6743, 0.6281], ["O", 0.7203, 0.5546, 0.4211], ["O", 0.8811, 0.2579, 0.4658], ["O", 0.1635, 0.578, 0.838], ["Zr", 0.057, 0.3188, 0.4807], ["Zr", 0.3796, 0.9192, 0.5988], ["O", 0.9617, 0.9429, 0.1707], ["O", 0.6986, 0.8978, 0.7586], ["O", 0.1119, 0.195, 0.5868], ["Zr", 0.6068, 0.7167, 0.4719], ["O", 0.594, 0.64, 0.6259], ["O", 0.1864, 0.3242, 0.806], ["O", 0.9809, 0.4102, 0.9708], ["Pr", 0.3666, 0.2574, 0.188], ["Pr", 0.0689, 0.7657, 0.1358], ["Zr", 0.8816, 0.2424, 0.9508], ["O", 0.6859, 0.2539, 0.3138], ["Pr", 0.341, 0.5498, 0.9681], ["O", 0.4364, 0.8686, 0.0315], ["O", 0.6977, 0.9314, 0.1324], ["Pr", 0.5806, 0.4583, 0.2819], ["O", 0.776, 0.7677, 0.5161], ["O", 0.7094, 0.7272, 0.261], ["O", 0.4431, 0.9174, 0.7717], ["O", 0.3656, 0.7021, 0.8334], ["O", 0.9632, 0.7405, 0.3324], ["Zr", 0.3592, 0.9645, 0.1923], ["Zr", 0.8493, 0.6026, 0.2973], ["Zr", 0.3521, 0.6754, 0.25], ["O", 0.2577, 0.0874, 0.266], ["O", 0.7745, 0.1009, 0.9312], ["O", 0.8714, 0.0836, 0.6761], ["O", 0.2434, 0.8297, 0.2537], ["O", 0.471, 0.8251, 0.2597], ["Pr", 0.0738, 0.1168, 0.1714], ["Zr", 0.848, 0.3167, 0.2911], ["Pr", 0.8285, 0.5492, 0.9889], ["O", 0.4933, 0.083, 0.2404], ["O", 0.7747, 0.4611, 0.1993], ["O", 0.7297, 0.3499, 0.9478], ["O", 0.4823, 0.2842, 0.7677], ["O", 0.7376, 0.0078, 0.4683], ["O", 0.1626, 0.8265, 0.9635], ["O", 0.6601, 0.2149, 0.623], ["O", 0.6814, 0.7306, 0.9783], ["O", 0.9276, 0.5852, 0.7954], ["O", 0.2233, 0.9646, 0.5356], ["Pr", 0.1318, 0.7934, 0.4586], ["Pr", 0.8143, 0.8986, 0.9437], ["Pr", 0.5727, 0.4264, 0.6522], ["Zr", 0.5857, 0.7867, 0.1267], ["O", 0.3376, 0.4933, 0.6312], ["O", 0.3587, 0.3351, 0.9818], ["O", 0.8647, 0.2159, 0.1418], ["O", 0.1802, 0.2894, 0.1077], ["O", 0.1977, 0.8404, 0.7495], ["O", 0.5493, 0.3294, 0.1212], ["Pr", 0.6598, 0.1389, 0.1185], ["Pr", 0.0797, 0.0177, 0.6803], ["O", 0.9408, 0.8655, 0.7623], ["Pr", 0.3063, 0.2535, 0.6449], ["O", 0.97, 0.915, 0.5214], ["Zr", 0.5402, 0.3376, 0.9384], ["Zr", 0.0402, 0.4336, 0.8036], ["O", 0.4374, 0.0952, 0.5933], ["O", 0.9431, 0.7389, 0.9703], ["O", 0.3254, 0.742, 0.5608], ["O", 0.0471, 0.1502, 0.9618]]}, "run_times": ["r²SCAN and HSE06 on the channel's crystal in our DFT code (4 atoms): 11 s on 16 vCPUs (Intel Xeon).", "melt, quench and vibrations of the glass with PET-MAD, 6 runs (99 atoms): 1,091 to 2,233 s each on 4 vCPUs (AMD EPYC, Intel Xeon).", "r²SCAN relaxation of the glass in our DFT code, 6 runs (99 atoms): 152 to 2,165 s each on 16 vCPUs (AMD EPYC, Intel Xeon).", "levels of the glass in our DFT code, once with HSE06 and twice with dielectric-dependent PBE0, 6 runs (99 atoms): 219 to 411 s each on 16 vCPUs (AMD EPYC, Intel Xeon).", "melt and quench of the insulator on the channel with PET-MAD, 10 runs (276 atoms): 781 to 1,688 s each on 16 vCPUs (AMD EPYC, Intel Xeon).", "r²SCAN relaxation of the stack in our DFT code, 10 runs (366 atoms): 425 to 1,425 s each on 16 vCPUs (Intel Xeon)."]}